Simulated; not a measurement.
{"material": "amorphous SiO₂/largely crystalline HfO₂ with an oxide layer of 75% B and 25% Li", "family": "dipole layers between amorphous silica and largely crystalline hafnia", "design": {"dopant": "Li", "codopant": "B", "share": 75}, "added_cations_1e14_per_cm2": {"B": 5.44, "Li": 1.81}, "method": "Learned potentials made this structure. NEP89 quenched the two films, and PET-MAD relaxed them, and then, with every mass set to 25 u, melted the middle of the stack at 5000 K, held it at 3200 K for 4.5 ps, cooled it to 1400 K in 9 ps and then to 100 K, and relaxed it. r²SCAN at 500 eV (PAW, Γ point, dipole correction) then relaxed it for up to 12 steps, towards 0.12 eV/Å. Atoms tagged 0 stayed where the potentials put them, and those tagged 2 moved as one body. The undoped stacks' and crystalline oxides' values were calculated beforehand in the DFT code, with the same PAW files. A threshold shift is the vacuum step of a blank, which is the same stack with a layer of HfO₂, less this stack's.", "check_against_measurements": "This method missed its check: for six elements, differences between mean shifts were 0.32 V off, where 0.25 was allowed and predicting no change gives 0.44. That supports a large change's direction, and not its size. The other quantities are unchecked. No measured shift was compared for B. No measured shift was compared for Li.", "limits": "There is no silicon channel, gate metal or fixed charge, and the layer was put at the interface by hand. The potentials have no explicit long-range electrostatics. PET-MAD's energies favour large dipoles more than r²SCAN's do, so it probably exaggerates differences between layers. The slab's free faces can set its gap. The melt's height is fixed by an assumed volume for each oxide, which the added thickness mostly repeats.", "note": "This is one small glass. Its step scatters from glass to glass by 0.6 to 1.2 V, depending on the layer, so only the mean of many is a prediction. A state's shares are as the DFT code divides it among the atoms, and another division would give other shares.", "zero_of_the_shifts": "The blank only adds HfO₂ to HfO₂, which should shift nothing, yet its vacuum step lies 0.26 ± 0.05 V from that of the stack with no layer, for an unknown cause. So the zero of these shifts is unsure by about that much, and those from the blank were mostly more negative than the measured ones.", "threshold_shift_of_all_cells_V": {"mean": -0.619, "standard_error": 0.096, "cells": 128, "mean_from_the_stack_with_no_layer": -0.355}, "r2SCAN": {"vacuum_step_hafnia_less_silica_eV": -0.221, "slab_gap_eV": 4.654, "highest_filled_state_shares": {"Si": 0.0, "O": 0.95, "Hf": 0.05, "B": 0.0, "Li": 0.0}, "lowest_empty_state_shares": {"Si": 0.0, "O": 0.42, "Hf": 0.57, "B": 0.0, "Li": 0.0}, "threshold_shift_V": -0.175, "largest_force_left_eV_per_angstrom": 0.109, "dopants": {"B": {"effective_coordination_number": 2.96, "oxygen_bond_angstrom": 1.368, "share_of_its_oxygens_on_Si": 0.35, "share_of_its_oxygens_on_Hf": 0.59}, "Li": {"effective_coordination_number": 3.87, "oxygen_bond_angstrom": 2.043, "share_of_its_oxygens_on_Si": 0.44, "share_of_its_oxygens_on_Hf": 0.67}}, "Si_O_Si_bridges": 40, "oxygens_on_one_Si": 16, "O_O_bonds": 0}, "structure_from_the_learned_potentials": {"cell_angstrom": [10.5, 10.5, 29.0], "elements": "Si O O Si Si Si Si O O Si Si O Si O O O O O O Si O O Si O O O O Si O Si O Si O O O O O O Si O O O Si O Si O Si Si O Si O Si Si O O Si O O O O O O O Si O Si O O O O O O O O O O Hf O O O O O O Hf Hf O Hf Hf Hf Hf O Hf O O Hf Hf Hf O O O O O O Hf Hf O O O O O O O Hf O O Hf O O O O O Hf O Hf O O O O O O O Hf O Hf O Hf Hf O O O Hf O Hf Hf O B Li O B B B Li O B O O O O O O O B", "tags": "111001111100101010001101100110101000101010111000011100101001101101110101111211211211111112111211211121221121112122111221211122121221121121112211111111111111111111", "positions_angstrom": [[8.942, 2.405, 11.453], [4.089, 4.526, 10.657], [4.489, 2.54, 15.135], [3.596, 3.694, 6.474], [5.059, 10.08, 8.294], [3.754, 5.274, 14.981], [10.389, 5.402, 12.753], [8.565, 0.828, 11.216], [9.443, 2.399, 12.999], [0.177, 8.524, 13.322], [6.963, 6.134, 8.061], [6.933, 4.547, 8.352], [9.467, 10.051, 10.806], [4.485, 0.013, 5.083], [3.875, 6.96, 11.746], [4.47, 0.942, 7.597], [10.121, 3.008, 10.51], [0.477, 1.61, 7.741], [4.698, 9.013, 7.146], [1.615, 8.083, 6.932], [0.421, 4.555, 14.0], [10.104, 5.623, 9.234], [4.222, 6.594, 6.426], [7.706, 3.277, 10.81], [7.78, 7.292, 12.004], [10.227, 4.294, 7.083], [6.672, 10.283, 8.46], [3.671, 1.148, 11.435], [3.878, 4.993, 13.402], [5.058, 1.201, 6.08], [6.094, 5.358, 12.12], [3.952, 9.093, 5.682], [10.384, 0.068, 9.611], [4.401, 7.62, 5.146], [2.312, 8.982, 5.723], [0.42, 6.954, 6.86], [0.019, 6.985, 12.97], [8.428, 6.353, 7.358], [4.191, 3.301, 9.567], [5.656, 6.439, 7.169], [10.248, 9.5, 12.118], [4.059, 3.789, 8.021], [3.397, 1.726, 14.314], [3.285, 2.061, 10.152], [7.128, 3.208, 9.287], [4.502, 2.638, 5.63], [7.608, 0.792, 7.561], [0.862, 3.185, 7.558], [8.03, 2.126, 8.432], [7.387, 7.986, 10.617], [1.806, 1.745, 14.614], [0.339, 4.391, 10.06], [9.959, 5.845, 7.599], [2.048, 3.235, 6.457], [8.663, 8.824, 10.125], [10.395, 0.1, 7.994], [6.866, 7.02, 9.432], [1.39, 3.783, 8.984], [3.802, 5.15, 5.825], [4.54, 9.673, 9.733], [3.559, 2.077, 12.746], [8.996, 0.065, 7.132], [8.807, 5.054, 12.528], [4.476, 5.454, 11.944], [0.916, 9.347, 7.733], [7.455, 5.928, 12.804], [5.658, 2.633, 9.544], [5.252, 0.649, 11.438], [6.688, 1.162, 6.245], [0.812, 5.071, 11.445], [2.917, 7.122, 7.341], [3.504, 6.893, 15.28], [4.995, 0.76, 17.265], [3.456, 8.02, 17.428], [3.882, 7.312, 20.722], [6.689, 0.303, 23.917], [6.737, 6.283, 16.284], [7.058, 1.972, 16.305], [8.619, 6.08, 22.277], [1.74, 0.202, 17.088], [6.086, 10.291, 15.296], [9.883, 4.039, 21.535], [8.781, 5.095, 19.387], [5.421, 3.018, 16.848], [9.356, 4.11, 17.674], [8.231, 7.185, 17.189], [3.194, 0.808, 18.36], [6.748, 5.039, 19.317], [0.073, 2.426, 20.547], [5.217, 5.88, 22.786], [9.009, 7.662, 20.108], [5.538, 2.196, 20.945], [5.455, 7.843, 16.219], [3.53, 9.471, 22.745], [4.731, 8.058, 19.203], [10.237, 6.027, 20.89], [7.556, 7.658, 21.57], [3.517, 2.75, 17.619], [2.868, 10.253, 11.64], [0.469, 2.795, 16.857], [6.602, 4.881, 23.76], [9.634, 9.447, 16.91], [0.322, 7.58, 22.041], [5.449, 9.922, 22.726], [1.586, 7.043, 17.899], [5.7, 6.384, 18.346], [7.363, 2.746, 21.827], [6.367, 5.978, 21.058], [0.936, 7.775, 19.525], [6.606, 8.474, 19.81], [1.941, 2.543, 21.661], [9.253, 1.198, 15.752], [2.694, 0.614, 21.489], [6.015, 7.95, 22.897], [7.276, 6.166, 14.387], [8.183, 8.735, 18.408], [2.841, 5.53, 18.537], [6.335, 0.335, 21.109], [4.575, 4.166, 21.763], [9.416, 2.373, 18.798], [3.463, 6.611, 23.288], [2.793, 4.127, 20.697], [0.346, 5.446, 17.476], [10.434, 0.758, 17.739], [8.498, 9.337, 22.188], [9.842, 0.871, 21.632], [9.45, 10.131, 19.213], [8.854, 2.467, 23.866], [1.244, 3.681, 19.405], [1.79, 5.706, 21.254], [4.41, 1.357, 22.313], [0.056, 2.744, 14.617], [2.498, 4.547, 15.623], [8.132, 0.995, 22.747], [3.725, 9.865, 19.684], [10.154, 9.328, 20.967], [8.256, 4.122, 22.962], [3.709, 1.976, 20.0], [1.29, 0.934, 19.506], [5.888, 3.249, 19.118], [2.413, 7.738, 22.044], [1.408, 9.67, 21.793], [2.009, 4.023, 17.456], [3.381, 8.641, 12.646], [8.827, 3.473, 15.679], [10.274, 8.689, 15.96], [2.045, 9.967, 15.342], [0.856, 7.969, 16.235], [4.146, 7.588, 16.29], [6.057, 0.091, 16.684], [8.31, 2.202, 15.893], [8.234, 10.047, 15.347], [1.73, 8.763, 13.717], [5.019, 9.961, 14.512], [6.32, 9.082, 11.131], [3.77, 0.108, 14.599], [6.992, 9.975, 17.429], [5.054, 8.95, 13.629], [7.26, 4.508, 17.309], [9.794, 8.908, 14.66], [5.084, 4.909, 15.908], [5.439, 10.002, 10.756]]}, "structure_after_r2SCAN": {"cell_angstrom": [10.5, 10.5, 29.0], "elements": "Si O O Si Si Si Si O O Si Si O Si O O O O O O Si O O Si O O O O Si O Si O Si O O O O O O Si O O O Si O Si O Si Si O Si O Si Si O O Si O O O O O O O Si O Si O O O O O O O O O O Hf O O O O O O Hf Hf O Hf Hf Hf Hf O Hf O O Hf Hf Hf O O O O O O Hf Hf O O O O O O O Hf O O Hf O O O O O Hf O Hf O O O O O O O Hf O Hf O Hf Hf O O O Hf O Hf Hf O B Li O B B B Li O B O O O O O O O B", "tags": "111001111100101010001101100110101000101010111000011100101001101101110101111211211211111112111211211121221121112122111221211122121221121121112211111111111111111111", "positions_angstrom": [[8.852, 2.398, 11.377], [3.961, 4.486, 10.637], [4.141, 2.594, 15.074], [3.596, 3.694, 6.474], [5.059, 10.08, 8.294], [3.426, 5.328, 14.9], [10.174, 5.415, 12.75], [8.452, 0.842, 11.075], [9.257, 2.386, 12.936], [-0.059, 8.547, 13.312], [6.963, 6.134, 8.061], [6.933, 4.547, 8.352], [9.369, 10.054, 10.75], [4.485, 0.013, 5.083], [3.681, 6.956, 11.68], [4.47, 0.942, 7.597], [10.074, 2.977, 10.466], [0.477, 1.61, 7.741], [4.698, 9.013, 7.146], [1.615, 8.083, 6.932], [0.144, 4.571, 14.023], [10.102, 5.621, 9.229], [4.222, 6.594, 6.426], [7.659, 3.327, 10.768], [7.612, 7.312, 11.995], [10.227, 4.294, 7.083], [6.672, 10.283, 8.46], [3.484, 1.108, 11.39], [3.598, 4.996, 13.334], [5.058, 1.201, 6.08], [5.889, 5.384, 12.128], [3.952, 9.093, 5.682], [10.361, 0.046, 9.606], [4.401, 7.62, 5.146], [2.312, 8.982, 5.723], [0.42, 6.954, 6.86], [-0.188, 7.005, 12.951], [8.428, 6.353, 7.358], [4.139, 3.266, 9.556], [5.656, 6.439, 7.169], [10.077, 9.54, 12.106], [4.059, 3.789, 8.021], [3.085, 1.742, 14.247], [3.22, 2.01, 10.072], [7.085, 3.202, 9.258], [4.502, 2.638, 5.63], [7.608, 0.792, 7.561], [0.862, 3.185, 7.558], [8.03, 2.126, 8.432], [7.306, 8.016, 10.595], [1.503, 1.762, 14.575], [0.3, 4.371, 10.059], [9.959, 5.845, 7.599], [2.048, 3.235, 6.457], [8.616, 8.791, 10.083], [10.395, 0.1, 7.994], [6.814, 7.024, 9.42], [1.39, 3.783, 8.984], [3.802, 5.15, 5.825], [4.496, 9.705, 9.723], [3.242, 2.054, 12.669], [8.996, 0.065, 7.132], [8.595, 5.077, 12.524], [4.277, 5.452, 11.911], [0.916, 9.347, 7.733], [7.252, 5.96, 12.796], [5.621, 2.619, 9.547], [5.068, 0.637, 11.509], [6.688, 1.162, 6.245], [0.652, 5.052, 11.484], [2.917, 7.122, 7.341], [3.197, 6.964, 15.119], [4.606, 0.797, 17.196], [3.069, 8.022, 17.322], [3.467, 7.377, 20.664], [6.242, 0.368, 23.852], [6.38, 6.356, 16.224], [6.693, 2.045, 16.285], [8.172, 6.144, 22.212], [1.35, 0.25, 17.022], [5.778, 10.37, 15.236], [9.436, 4.104, 21.471], [8.38, 5.164, 19.32], [5.051, 3.097, 16.796], [8.966, 4.171, 17.617], [7.847, 7.242, 17.164], [2.804, 0.871, 18.285], [6.34, 5.108, 19.251], [-0.366, 2.491, 20.49], [4.77, 5.944, 22.722], [8.58, 7.726, 20.056], [5.09, 2.27, 20.885], [5.097, 7.914, 16.142], [3.082, 9.535, 22.68], [4.313, 8.104, 19.135], [9.786, 6.082, 20.844], [7.109, 7.722, 21.506], [3.137, 2.814, 17.554], [2.681, 10.204, 11.547], [0.106, 2.838, 16.811], [6.154, 4.945, 23.696], [9.27, 9.48, 16.855], [-0.126, 7.645, 21.976], [5.002, 9.986, 22.662], [1.189, 7.085, 17.858], [5.288, 6.435, 18.268], [6.916, 2.81, 21.763], [5.933, 6.03, 20.984], [0.533, 7.844, 19.461], [6.176, 8.524, 19.738], [1.494, 2.607, 21.597], [8.875, 1.243, 15.692], [2.246, 0.679, 21.425], [5.568, 8.015, 22.832], [7.041, 6.224, 14.369], [7.782, 8.802, 18.366], [2.445, 5.573, 18.52], [5.888, 0.4, 21.045], [4.128, 4.231, 21.699], [9.0, 2.435, 18.728], [3.016, 6.676, 23.224], [2.352, 4.198, 20.633], [-0.037, 5.499, 17.406], [10.051, 0.809, 17.696], [8.051, 9.401, 22.124], [9.395, 0.936, 21.567], [9.036, 10.198, 19.16], [8.407, 2.531, 23.802], [0.813, 3.734, 19.337], [1.343, 5.77, 21.19], [3.962, 1.422, 22.249], [-0.249, 2.76, 14.606], [2.176, 4.64, 15.594], [7.684, 1.06, 22.683], [3.299, 9.907, 19.586], [9.71, 9.394, 20.927], [7.808, 4.187, 22.897], [3.271, 2.027, 19.939], [0.874, 1.012, 19.429], [5.447, 3.338, 19.06], [1.966, 7.803, 21.98], [0.961, 9.734, 21.728], [1.631, 4.081, 17.402], [3.126, 8.613, 12.606], [8.47, 3.522, 15.616], [9.931, 8.735, 15.911], [1.73, 10.03, 15.293], [0.501, 7.998, 16.182], [3.787, 7.636, 16.188], [5.694, 0.165, 16.626], [7.942, 2.258, 15.841], [7.89, 10.088, 15.329], [1.489, 8.81, 13.704], [4.734, 10.011, 14.44], [6.302, 9.169, 11.105], [3.474, 0.132, 14.534], [6.625, 10.051, 17.38], [4.799, 9.007, 13.543], [6.874, 4.572, 17.254], [9.496, 8.958, 14.596], [4.748, 4.977, 15.835], [5.346, 10.032, 10.786]]}, "run_times": ["melt and quench of 2 cells with the learned potential PET-MAD, 64 runs (162 atoms): 2,270 to 5,914 s each on 4 vCPUs (AMD EPYC, Intel Xeon).", "r²SCAN relaxation, 128 runs (162 atoms): 100 to 643 s each on 16 vCPUs (AMD EPYC, Intel Xeon).", "HSE06 single point, 4 runs (162 atoms): 391 to 588 s each on 16 vCPUs (AMD EPYC)."]}